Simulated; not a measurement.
{"material": "amorphous SiO₂/largely crystalline HfO₂ with an oxide layer of 75% Dy and 25% Zr", "family": "dipole layers between amorphous silica and largely crystalline hafnia", "design": {"dopant": "Dy", "codopant": "Zr", "share": 25}, "added_cations_1e14_per_cm2": {"Dy": 5.44, "Zr": 1.81}, "method": "Learned potentials made this structure. NEP89 quenched the two films, and PET-MAD relaxed them, and then, with every mass set to 25 u, melted the middle of the stack at 5000 K, held it at 3200 K for 4.5 ps, cooled it to 1400 K in 9 ps and then to 100 K, and relaxed it. r²SCAN in our DFT code at 500 eV (PAW, Γ point, dipole correction) then relaxed it for up to 12 steps, towards 0.12 eV/Å. Atoms tagged 0 stayed where the potentials put them, and those tagged 2 moved as one body. The undoped stacks' and crystalline oxides' values were calculated beforehand in our DFT code, with the same PAW files. A threshold shift is the vacuum step of a blank, which is the same stack with a layer of HfO₂, less this stack's. The learned potential is poor for open 4f shells, so it melted Y in place of Dy, and only the DFT relaxation tells the two apart. There Dy is trivalent, with its 4f electrons held in the core, so their levels are left out of the gap.", "check_against_measurements": "This method missed its check: for six elements, differences between mean shifts were 0.32 V off, where 0.25 was allowed and predicting no change gives 0.44. That supports a large change's direction, and not its size. The other quantities are unchecked. Measured with Dy alone, in other stacks: about −0.25 V from a 1 nm cap, of which an unknown share reached the interface (Van Elshocht et al., Journal of Vacuum Science and Technology B 27, 209, 2009). No measured shift was compared for Zr.", "limits": "There is no silicon channel, gate metal or fixed charge, and the layer was put at the interface by hand. The potentials have no explicit long-range electrostatics. PET-MAD's energies favour large dipoles more than r²SCAN's do, so it probably exaggerates differences between layers. The slab's free faces can set its gap. The melt's height is fixed by an assumed volume for each oxide, which the added thickness mostly repeats.", "note": "This is one small glass. Its step scatters from glass to glass by 0.6 to 1.2 V, depending on the layer, so only the mean of many is a prediction. A state's shares are as our DFT code divides it among the atoms, and another division would give other shares.", "caution": "Some of these results are doubtful; see the notes after them.", "zero_of_the_shifts": "The blank only adds HfO₂ to HfO₂, which should shift nothing, yet its vacuum step lies 0.26 ± 0.05 V from that of the stack with no layer, for an unknown cause. So the zero of these shifts is unsure by about that much, and those from the blank were mostly more negative than the measured ones.", "threshold_shift_of_all_cells_V": {"mean": -0.361, "standard_error": 0.074, "cells": 127, "mean_from_the_stack_with_no_layer": -0.1}, "r2SCAN": {"vacuum_step_hafnia_less_silica_eV": -1.815, "slab_gap_eV": 3.811, "highest_filled_state_shares": {"O": 0.94, "Si": 0.0, "Hf": 0.02, "Zr": 0.01, "Dy": 0.03}, "lowest_empty_state_shares": {"O": 0.42, "Si": 0.01, "Hf": 0.03, "Zr": 0.05, "Dy": 0.49}, "threshold_shift_V": 0.295, "largest_force_left_eV_per_angstrom": 0.096, "dopants": {"Dy": {"effective_coordination_number": 5.0, "oxygen_bond_angstrom": 2.239, "share_of_its_oxygens_on_Si": 0.5, "share_of_its_oxygens_on_Hf": 0.64}, "Zr": {"effective_coordination_number": 5.29, "oxygen_bond_angstrom": 2.089, "share_of_its_oxygens_on_Si": 0.0, "share_of_its_oxygens_on_Hf": 0.9}}, "Si_O_Si_bridges": 41, "oxygens_on_one_Si": 14, "O_O_bonds": 0}, "structure_from_the_learned_potentials": {"cell_angstrom": [10.5, 10.5, 30.0], "elements": "O Si O Si O O O Si O O Si Si O O Si Si O Si O Si O O O O O O Si O O Si Si O Si O O O O O O O O O Si O Si Si Si Si O O O O O O O O Si Si O O O O Si Si O O Si O O O O Si O O Hf O Hf O O O O O O O Hf Hf O Hf O O O O O O O O O O O Hf O Hf O O O Hf Hf O Hf O Hf O O O O Hf O O O O O Hf Hf Hf O Hf O Hf O O O O O Hf Hf O Hf Hf Hf O Hf O Hf O Zr Dy O Zr O O O O O O O Dy O O Dy O Dy O O Dy Dy", "tags": "100110101110011100010110001110011100100000011001011110001000101100111110121121111111111222122111222222212111222122212121222111112221211222211122111111111111111111111", "positions_angstrom": [[5.675, 1.197, 12.383], [8.084, 5.656, 6.909], [2.458, 1.23, 8.105], [0.841, 1.81, 12.051], [4.234, 6.103, 10.167], [4.621, 7.228, 5.814], [2.563, 3.337, 10.098], [8.967, 0.831, 7.493], [3.968, 7.563, 12.506], [6.044, 8.1, 10.745], [3.067, 3.661, 11.588], [7.81, 8.662, 7.11], [7.625, 8.585, 8.743], [8.278, 6.791, 11.007], [4.392, 6.222, 11.727], [6.723, 9.315, 9.89], [8.011, 5.58, 8.537], [2.859, 3.557, 6.076], [8.404, 7.239, 6.582], [9.832, 5.344, 14.308], [5.014, 1.647, 7.552], [9.204, 6.489, 15.296], [9.888, 2.524, 12.173], [6.356, 9.006, 6.478], [0.539, 3.223, 8.273], [4.599, 8.04, 8.277], [5.919, 2.452, 11.454], [9.298, 4.533, 10.668], [8.721, 4.52, 13.417], [5.016, 5.669, 6.228], [3.93, 6.607, 8.703], [10.166, 9.663, 11.399], [1.246, 7.385, 9.578], [3.142, 5.199, 12.22], [9.648, 1.973, 6.544], [4.716, 5.544, 7.806], [1.055, 1.111, 10.574], [10.43, 6.488, 9.261], [6.643, 5.344, 6.144], [5.637, 10.237, 9.067], [2.336, 6.854, 8.461], [2.965, 3.714, 7.687], [6.07, 1.26, 8.698], [7.317, 3.176, 11.794], [6.913, 7.196, 11.789], [10.417, 3.417, 6.755], [4.815, 8.59, 6.748], [10.178, 0.998, 17.558], [9.85, 0.458, 8.788], [1.017, 8.646, 13.666], [9.26, 9.702, 13.917], [2.043, 2.812, 12.506], [1.664, 7.221, 11.114], [3.967, 4.629, 5.481], [7.546, 1.38, 8.051], [0.984, 8.976, 9.353], [0.063, 9.764, 12.981], [3.644, 0.997, 6.963], [3.87, 9.921, 6.533], [9.304, 4.615, 6.524], [5.868, 2.315, 9.87], [1.226, 3.705, 5.772], [9.001, 5.897, 9.817], [8.806, 3.724, 11.969], [8.76, 9.914, 6.705], [3.258, 1.998, 5.716], [0.236, 10.28, 9.97], [5.937, 5.894, 12.112], [7.529, 10.211, 10.928], [0.49, 5.786, 13.323], [0.71, 1.67, 18.628], [2.073, 2.758, 8.64], [10.406, 4.268, 15.403], [3.254, 9.018, 22.697], [0.037, 0.863, 20.482], [1.475, 5.126, 20.581], [1.502, 7.903, 22.983], [3.647, 4.792, 19.44], [5.064, 2.673, 16.453], [5.051, 7.932, 16.713], [8.512, 2.388, 20.728], [8.502, 5.074, 20.597], [8.116, 8.384, 16.887], [10.29, 4.399, 18.869], [3.23, 1.067, 20.345], [6.885, 6.296, 20.459], [8.473, 7.656, 20.806], [10.253, 10.49, 24.086], [8.502, 4.088, 24.512], [5.0, 4.087, 24.519], [6.513, 4.896, 19.014], [8.504, 1.282, 24.461], [1.505, 9.342, 24.509], [6.654, 9.915, 19.135], [7.38, 1.664, 14.498], [1.53, 2.461, 20.866], [10.252, 9.018, 22.696], [8.501, 9.34, 24.512], [5.002, 6.53, 24.462], [3.254, 5.238, 24.088], [10.25, 1.24, 22.501], [3.254, 10.487, 24.088], [1.499, 6.532, 24.455], [1.026, 7.172, 16.519], [1.498, 1.283, 24.458], [10.252, 6.192, 20.396], [1.806, 3.706, 19.17], [6.58, 2.421, 18.863], [6.753, 10.488, 24.088], [3.255, 3.768, 22.697], [8.501, 2.652, 22.986], [8.792, 10.362, 20.307], [6.748, 3.769, 22.698], [3.254, 1.241, 22.506], [5.003, 9.339, 24.515], [10.413, 5.587, 17.095], [6.747, 6.492, 22.506], [4.985, 7.42, 20.71], [6.75, 9.019, 22.696], [4.852, 5.312, 16.926], [10.252, 6.49, 22.502], [8.501, 7.903, 22.985], [6.751, 5.237, 24.09], [3.036, 6.491, 20.394], [3.342, 2.388, 18.773], [1.982, 7.02, 13.081], [4.016, 10.149, 19.265], [4.962, 3.575, 18.166], [1.505, 4.09, 24.511], [3.254, 6.491, 22.504], [5.006, 1.282, 24.464], [8.348, 4.596, 17.1], [8.504, 6.529, 24.456], [8.458, 8.82, 18.921], [8.256, 3.677, 19.022], [10.254, 3.766, 22.696], [5.002, 7.901, 22.987], [1.504, 2.652, 22.984], [10.253, 5.238, 24.085], [9.733, 6.985, 18.595], [6.901, 1.081, 20.314], [3.157, 6.902, 14.837], [5.002, 2.651, 22.988], [6.751, 1.243, 22.504], [5.01, 8.614, 18.689], [9.974, 8.726, 15.879], [10.01, 9.925, 17.998], [3.127, 6.445, 16.81], [5.389, 10.107, 14.472], [8.874, 1.986, 17.769], [1.606, 10.345, 20.685], [6.818, 7.431, 18.823], [1.862, 4.87, 17.398], [5.05, 1.892, 20.921], [10.361, 0.97, 15.97], [7.277, 10.304, 13.091], [6.976, 7.982, 13.208], [0.885, 0.653, 13.16], [8.855, 2.636, 15.627], [4.625, 3.361, 11.871], [5.038, 8.107, 14.462], [1.365, 7.568, 20.863], [3.233, 7.449, 18.607], [6.952, 6.356, 16.963], [5.26, 1.712, 14.614]]}, "structure_after_r2SCAN": {"cell_angstrom": [10.5, 10.5, 30.0], "elements": "O Si O Si O O O Si O O Si Si O O Si Si O Si O Si O O O O O O Si O O Si Si O Si O O O O O O O O O Si O Si Si Si Si O O O O O O O O Si Si O O O O Si Si O O Si O O O O Si O O Hf O Hf O O O O O O O Hf Hf O Hf O O O O O O O O O O O Hf O Hf O O O Hf Hf O Hf O Hf O O O O Hf O O O O O Hf Hf Hf O Hf O Hf O O O O O Hf Hf O Hf Hf Hf O Hf O Hf O Zr Dy O Zr O O O O O O O Dy O O Dy O Dy O O Dy Dy", "tags": "100110101110011100010110001110011100100000011001011110001000101100111110121121111111111222122111222222212111222122212121222111112221211222211122111111111111111111111", "positions_angstrom": [[5.568, 1.008, 12.303], [8.084, 5.656, 6.909], [2.458, 1.23, 8.105], [0.85, 1.693, 12.061], [4.213, 6.082, 10.158], [4.621, 7.228, 5.814], [2.56, 3.286, 10.109], [8.967, 0.831, 7.493], [3.959, 7.457, 12.533], [6.074, 8.084, 10.759], [3.075, 3.554, 11.606], [7.81, 8.662, 7.11], [7.625, 8.585, 8.743], [8.293, 6.719, 11.005], [4.371, 6.138, 11.716], [6.724, 9.309, 9.883], [8.011, 5.58, 8.537], [2.859, 3.557, 6.076], [8.404, 7.239, 6.582], [9.827, 5.069, 14.219], [5.014, 1.647, 7.552], [9.16, 6.138, 15.25], [9.905, 2.424, 12.117], [6.356, 9.006, 6.478], [0.539, 3.223, 8.273], [4.599, 8.04, 8.277], [5.881, 2.309, 11.453], [9.255, 4.428, 10.584], [8.678, 4.396, 13.284], [5.016, 5.669, 6.228], [3.93, 6.607, 8.703], [10.134, 9.604, 11.4], [1.247, 7.383, 9.577], [3.136, 5.1, 12.199], [9.648, 1.973, 6.544], [4.716, 5.544, 7.806], [1.087, 1.021, 10.588], [10.43, 6.488, 9.261], [6.643, 5.344, 6.144], [5.637, 10.237, 9.067], [2.336, 6.854, 8.461], [2.965, 3.714, 7.687], [6.07, 1.26, 8.698], [7.325, 2.947, 11.768], [6.913, 7.102, 11.759], [10.417, 3.417, 6.755], [4.815, 8.59, 6.748], [10.07, 0.567, 17.448], [9.85, 0.458, 8.788], [0.937, 8.492, 13.66], [9.187, 9.547, 13.905], [2.063, 2.681, 12.514], [1.665, 7.182, 11.111], [3.967, 4.629, 5.481], [7.546, 1.38, 8.051], [0.984, 8.976, 9.353], [0.008, 9.654, 12.993], [3.644, 0.997, 6.963], [3.87, 9.921, 6.533], [9.304, 4.615, 6.524], [5.806, 2.301, 9.864], [1.226, 3.705, 5.772], [9.016, 5.85, 9.804], [8.786, 3.577, 11.869], [8.76, 9.914, 6.705], [3.258, 1.998, 5.716], [0.208, 10.248, 9.976], [5.926, 5.8, 12.054], [7.548, 10.212, 10.899], [0.511, 5.59, 13.298], [0.567, 1.204, 18.571], [2.073, 2.758, 8.64], [10.367, 3.93, 15.263], [3.171, 8.397, 22.645], [-0.062, 0.35, 20.412], [1.379, 4.574, 20.523], [1.419, 7.283, 22.931], [3.562, 4.25, 19.409], [4.89, 2.231, 16.436], [4.973, 7.502, 16.698], [8.434, 1.833, 20.65], [8.416, 4.523, 20.522], [7.987, 7.895, 16.817], [10.198, 3.908, 18.78], [3.132, 0.544, 20.286], [6.816, 5.764, 20.4], [8.388, 7.096, 20.76], [10.17, 9.87, 24.034], [8.418, 3.467, 24.46], [4.917, 3.467, 24.467], [6.445, 4.399, 18.907], [8.421, 0.661, 24.409], [1.421, 8.721, 24.457], [6.571, 9.392, 19.09], [7.249, 1.464, 14.426], [1.442, 1.924, 20.809], [10.168, 8.397, 22.644], [8.418, 8.719, 24.46], [4.919, 5.91, 24.41], [3.17, 4.617, 24.036], [10.166, 0.62, 22.449], [3.171, 9.866, 24.036], [1.416, 5.911, 24.402], [0.954, 6.758, 16.457], [1.415, 0.663, 24.406], [10.163, 5.644, 20.335], [1.688, 3.183, 19.094], [6.477, 1.914, 18.824], [6.669, 9.868, 24.036], [3.172, 3.147, 22.645], [8.417, 2.031, 22.934], [8.735, 9.82, 20.19], [6.665, 3.148, 22.646], [3.171, 0.62, 22.454], [4.92, 8.718, 24.463], [10.364, 5.161, 17.029], [6.664, 5.871, 22.454], [4.908, 6.858, 20.676], [6.667, 8.399, 22.644], [4.746, 4.862, 16.891], [10.169, 5.869, 22.449], [8.418, 7.282, 22.933], [6.668, 4.616, 24.038], [2.95, 5.938, 20.344], [3.224, 1.861, 18.719], [1.948, 6.896, 13.067], [3.947, 9.64, 19.229], [4.851, 3.077, 18.145], [1.422, 3.469, 24.459], [3.17, 5.87, 22.452], [4.922, 0.661, 24.412], [8.294, 4.131, 17.006], [8.42, 5.908, 24.404], [8.378, 8.302, 18.814], [8.171, 3.162, 18.929], [10.17, 3.145, 22.644], [4.919, 7.28, 22.935], [1.421, 2.031, 22.932], [10.17, 4.617, 24.033], [9.654, 6.504, 18.546], [6.812, 0.556, 20.245], [3.123, 6.662, 14.803], [4.918, 2.03, 22.936], [6.668, 0.622, 22.452], [4.932, 8.101, 18.674], [9.845, 8.291, 15.762], [9.866, 9.475, 17.787], [3.054, 6.038, 16.729], [5.346, 9.86, 14.434], [8.743, 1.518, 17.657], [1.502, 9.817, 20.559], [6.74, 6.917, 18.776], [1.786, 4.438, 17.358], [4.966, 1.358, 20.871], [10.354, 0.702, 15.891], [7.211, 10.139, 13.042], [6.984, 7.828, 13.207], [0.834, 0.543, 13.185], [8.833, 2.285, 15.54], [4.626, 3.256, 11.914], [5.064, 7.852, 14.485], [1.278, 7.0, 20.812], [3.17, 6.926, 18.578], [6.827, 5.831, 16.925], [5.122, 1.441, 14.53]]}, "notes_on_the_results": {"known_limit": "Where our DFT code holds a lanthanide's 4f shell in the core, it uses pslibrary's PAW files with an added f projector. That projector was set by agreement with VASP, so a repeat in VASP isn't wholly independent. "}, "run_times": ["melt and quench of 2 cells with the learned potential PET-MAD, 64 runs (165 atoms): 3,005 to 5,240 s each on 4 vCPUs (AMD EPYC).", "r²SCAN relaxation in our DFT code, 128 runs (165 atoms): 149 to 958 s each on 16 vCPUs (AMD EPYC, Intel Xeon).", "HSE06 single point in our DFT code, 4 runs (165 atoms): 611 to 1,019 s each on 16 vCPUs (AMD EPYC, Intel Xeon)."]}